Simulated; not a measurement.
{"formula": "ScCoPtGa", "space_group": "F-43m", "property": "relaxed structure and formation energy", "method": {"name": "r²SCAN", "program": "our DFT code", "known_error": "On magnetic metals in our tests, it missed measured formation enthalpies by 0.08 eV per atom and volumes by 2% on average. Its competing phases and elements may have used any of our builds. Put on one zero, their energies agreed within 0.13 meV per atom in nine of ten, but about one magnetic run in fifty ended in another state."}, "notes": ["A learned potential took the relaxation's first steps, and DFT finished it. No distortion of lower symmetry was looked for, except any that an order of spins or orbitals brings, so the crystal may be unstable against one.", "The values with spin–orbit coupling rest on a further run, with no atom moved and the spins started along c. All the others leave it out. In our tests on six compounds, our DFT code and VASP differed by 0.01 eV per atom on average in the coupling's effect on the formation energy.", "The hull is built from a list of measured and predicted phases of these elements, in the same method. Most of those were relaxed by a learned potential and then loosely by DFT, which in a few left the potential's cell as it was.", "In our tests the cohesive energies of 22 transition metals missed by 0.4 eV per atom on average, and a compound carries its elements' errors in proportion.", "The states at the Fermi level are averaged over about 0.1 eV.", "The formation energy is relative to hcp Sc (ferromagnetic in r²SCAN, unlike the real metal; the moments lower that metal by about 40 meV per Sc atom), ferromagnetic fcc Co (lower in r²SCAN than its usual form), fcc Pt and α-Ga.", "Our list of phases has no other structure of this formula, so none was compared.", "r²SCAN puts the magnetic metals Cr, Fe and Co too low in energy beside many of their compounds, so one that has been made can seem unstable, most of all where that element is among its competing phases. In our tests, the formation energies of CoSb, Co₂P, Zr₂Co, HfCo₂, FeGe, FeSi and Cr₃Si lay about 0.1 to 0.2 eV per atom above measured ones, but those of Pt's alloys with Cr or Fe (CrPt₃, FePt, FePt₃ and Fe₃Pt) lay about as far below.", "r²SCAN can give a metal moments that are too large, or that the real one lacks, and can choose the wrong order."], "caution": "Some of these results are doubtful; see the notes after them.", "values": {"formation_energy_eV_per_atom": -0.775, "energy_above_hull_meV_per_atom": 89, "cohesive_energy_eV_per_atom": 5.09, "band_gap_eV": 0.0, "states_at_fermi_level_per_eV_per_atom": 0.26, "unenhanced_sommerfeld_coefficient_mJ_per_K2_per_mol_of_atoms": 0.6, "density_g_per_cm3": 10.25, "volume_Å3_per_atom": 14.93, "magnetic_order": "antiferromagnetic", "kind_of_order_is_decided_in_this_method": true, "net_moment_μB_per_formula_unit": 0.0, "formation_energy_with_spin_orbit_eV_per_atom": -0.765, "band_gap_with_spin_orbit_eV": 0.0, "states_at_fermi_level_with_spin_orbit_per_eV_per_atom": 0.26, "dimensions_of_bonding": 3, "is_polar": false, "nearest_neighbours_Å": {"Co–Ga": 2.69, "Sc–Co": 2.69, "Sc–Pt": 2.69}, "neighbours": {"Sc": "4 Pt at 2.69 Å, 4 Co at 2.69 Å and 6 Ga at 3.10 Å", "Co": "4 Sc at 2.69 Å, 4 Ga at 2.69 Å and 6 Pt at 3.10 Å", "Pt": "4 Sc at 2.69 Å, 4 Ga at 2.69 Å and 6 Co at 3.10 Å", "Ga": "4 Co at 2.69 Å, 4 Pt at 2.69 Å and 6 Sc at 3.10 Å"}, "lowest_mixture_of_other_formulas": [{"formula": "ScPtGa", "space_group": "Pnma", "share_of_atoms": 0.75, "formation_energy_eV_per_atom": -1.152, "structure_is_from": "the Materials Project"}, {"formula": "Co", "share_of_atoms": 0.25}], "energy_above_that_mixture_meV_per_atom": 89}, "structure": {"cell": {"a": 6.205}, "sites": [["Sc", "4a", 0, 0, 0], ["Co", "4c", 0.25, 0.25, 0.25], ["Pt", "4d", 0.75, 0.75, 0.75], ["Ga", "4b", 0.5, 0.5, 0.5]], "relaxed_in": "r²SCAN", "before_relaxation": {"source": "a calculated one from the Open Quantum Materials Database", "space_group": "F-43m", "cell": {"a": 6.225}, "sites": [["Sc", "4a", 0, 0, 0], ["Co", "4c", 0.25, 0.25, 0.25], ["Pt", "4d", 0.75, 0.75, 0.75], ["Ga", "4b", 0.5, 0.5, 0.5]]}}, "notes_on_the_results": {"notes": ["In its magnetic order, a distortion strains the crystal by up to 0.2%, which is averaged out in the structure that is given.", "Its electrons could fill whole bands, but these overlap the next by at least 1.68 eV."]}, "run_times": {"relaxation_and_ground_state": ["The learned potential PET-OMat, first guess at the structure, which DFT may not use (4 atoms): 7 s on 4 vCPUs (AMD EPYC).", "Our DFT code, r²SCAN single point, 8 runs: from 7 s (4 atoms, 9×9×9 k-mesh, light settings) to 71 s (8 atoms, 720 k-points, spin-polarised) on 4 vCPUs (Intel Xeon), summing to 3.6 min.", "Our DFT code, r²SCAN single point (16 atoms, 256 k-points, spin-polarised, light settings): 24 s on 16 vCPUs (Intel Xeon).", "Our DFT code, r²SCAN relaxation (4 atoms, 9×9×9 k-mesh, spin-polarised, 4 steps): 16 s on 4 vCPUs (Intel Xeon).", "Our DFT code, r²SCAN relaxation, 2 runs (spin-polarised): 8 s (4 atoms, 15×15×15 k-mesh, 3 steps) and 28 s (8 atoms, 720 k-points, 4 steps) on 16 vCPUs.", "Our DFT code, r²SCAN single point with band energies (8 atoms, 720 k-points, bands at 186 k-points, spin-polarised): 23 s on 16 vCPUs (AMD EPYC).", "Our DFT code, r²SCAN single point with density of states (8 atoms, 245 k-points, 1,960-point k-mesh for the density of states, spin-polarised): 24 s on 16 vCPUs (Intel Xeon).", "Our DFT code, r²SCAN+SOC single point with density of states (8 atoms, 245 k-points, 1,960-point k-mesh for the density of states): 42 s on 16 vCPUs (Intel Xeon).", "Together these used 56 vCPU-minutes."]}}